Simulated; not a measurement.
{"formula": "Mg9Ag11In4", "space_group": "Cmmm", "property": "Bader charges", "method": {"name": "r²SCAN, with Bader's analysis of the density", "program": "our DFT code", "known_error": "In our tests on over 100 crystals, our DFT code's and VASP's mean charges of an element differed by 0.01 e in the median, and by about 0.3 e at most, in perchlorates, where our DFT code's match a calculation with all the electrons."}, "notes": ["Sites are numbered by element in the order of the structure's list, and are given only where an element's atoms differ by 0.05 e or more.", "A Bader charge is not an oxidation state: in a salt it's usually smaller, and in an alloy it also counts how the atoms share the space.", "Our own script averages the atoms' charges, and gives any maximum of the density on a bond between two like atoms of a non-metal or metalloid to those atoms.", "Electrons between the atoms, as in an electride, count as an atom's unless the density has a maximum there."], "values": {"mean_charges_e": {"Mg": 1.54, "Ag": -1.18, "In": -0.21}, "charges_of_unlike_sites_e": {"Mg1": 1.43, "Mg2": 1.55, "Mg3": 1.55, "Ag1": -1.37, "Ag2": -0.9, "Ag3": -0.96, "Ag4": -1.76, "Ag5": -1.1}, "mean_basin_volumes_Å3": {"Mg": 6.6, "Ag": 27.2, "In": 24.6}}, "structure": {"cell": {"a": 14.442, "b": 19.607, "c": 3.23}, "sites": [["Mg", "2a", 0, 0, 0], ["Mg", "8p", 0.1064, 0.4044, 0], ["Mg", "8p", 0.1163, 0.2316, 0], ["Ag", "2c", 0.5, 0, 0.5], ["Ag", "4h", 0.2991, 0, 0.5], ["Ag", "4j", 0, 0.1322, 0.5], ["Ag", "4j", 0, 0.3133, 0.5], ["Ag", "8q", 0.2255, 0.3213, 0.5], ["In", "8p", 0.1681, 0.0817, 0]], "relaxed_in": "r²SCAN", "starting_structure": "a calculated one from the Alexandria database"}, "ground_state": {"method": "r²SCAN", "program": "our DFT code", "energy_above_hull_meV_per_atom": 37, "magnetic_order": "none"}, "run_times": {"this_property": ["Our DFT code, r²SCAN single point with Bader charges (24 atoms, 216 k-points): 57 s on 16 vCPUs (Intel Xeon)."]}}